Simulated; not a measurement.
{"formula": "Sr2Ni4InGe3", "space_group": "P-4m2", "property": "plasma frequency and Fermi velocity", "method": {"name": "r²SCAN", "program": "The DFT code and BoltzTraP2 26.3.1", "known_error": "In our tests on 28 metals, its plasma frequencies missed the measured ones by 13% in the median and were mostly too high, most of all in the magnets Fe and FeSn, at 1.7 and 2.6 times the measured."}, "notes": ["BoltzTraP2 interpolated the bands from 288 irreducible k-points. The sums over the Fermi surface are at 300 K, without spin–orbit coupling. The plasma frequency is Drude's, unscreened. All electrons are taken to have one mean free path λ, which isn't calculated. Correlations that make electrons heavier are left out."], "values": {"plasma_frequency_eV": 4.17, "rms_fermi_velocity_1e5_m_per_s": 4.33, "resistivity_times_mean_free_path_1e-16_ohm_m2": 12.8, "lowest_plasma_frequency_eV": 3.35, "highest_plasma_frequency_eV": 4.53, "resistivity_times_mean_free_path_along_best_axis_1e-16_ohm_m2": 10.6, "resistivity_times_mean_free_path_along_worst_axis_1e-16_ohm_m2": 21.7}, "structure": {"cell": {"a": 4.262, "c": 9.925}, "sites": [["Sr", "2g", 0, 0.5, 0.2402], ["Ni", "1a", 0, 0, 0], ["Ni", "1b", 0.5, 0.5, 0], ["Ni", "2g", 0, 0.5, 0.6416], ["In", "1c", 0.5, 0.5, 0.5], ["Ge", "1d", 0, 0, 0.5], ["Ge", "2g", 0, 0.5, 0.886]], "relaxed_in": "r²SCAN", "starting_structure": "a calculated one from the Alexandria database"}, "ground_state": {"method": "r²SCAN", "program": "dft", "energy_above_hull_meV_per_atom": 78, "magnetic_order": "none"}, "notes_on_the_results": {"notes": ["The plasma frequency is 4.53 eV in the ab plane and 3.35 along c, with a root mean square of 4.17. On their own k-mesh, these sums have 0.64 states per eV and atom at the Fermi level.", "The resistivity times λ is 10.6 × 10⁻¹⁶ Ω m² in the ab plane and 21.7 along c, with a harmonic mean of 12.8."]}, "run_times": {"this_property": ["r²SCAN single point with band energies (10 atoms, 256 k-points, bands at 50 k-points): 21 s on 4 vCPUs (AMD EPYC).", "r²SCAN single point with band energies, 4 runs (10 atoms, 256 k-points): from 13 s (bands at 126 k-points) to 32 s (bands at 320 k-points) on 16 vCPUs (AMD EPYC), summing to 95 s.", "BoltzTraP2, band interpolation and Boltzmann transport, 3 runs (10 atoms, 8 bands): from 5 s (50 irreducible k-points) to 8 s (288 irreducible k-points) on 4 vCPUs (Intel Xeon), summing to 19 s.", "Together these used 28 vCPU-minutes."]}}